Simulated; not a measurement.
{"formula": "La2RhPtGe4", "space_group": "Amm2", "property": "optical response and colour of a metal", "method": {"name": "r²SCAN", "program": "dft", "known_error": "In our tests on 21 metals, its reflectance near 633 nm missed the measured one by 4 percentage points in the median, but by 19 to 28 in copper, TiN and AuAl₂, and in an earlier test by 38 in VN."}, "notes": ["The spectrum is that of independent particles, without local fields or spin–orbit coupling. The free electrons' damping isn't calculated, but taken as 0.1 eV. The transitions between bands are smeared by 0.1 eV, and their lifetimes, which would smooth peaks and dips, are left out.", "A reflectance is a flat surface's at normal incidence, and the colour is that of its mirror reflection in daylight. They and ε are means over polarisations. The film is free-standing and has that mean ε, and the sunlight is AM1.5G. The sphere is far smaller than the wavelength, and a value for a range is a mean over photon energy.", "r²SCAN misplaces the f levels of La, so the transitions from or to them are unreliable.", "The lowest plasmon is taken as the first energy at which ε₁ rises through zero with an ε₂ under 2, or under 5 if that zero is sharp. The strongest peak of energy loss can lie far higher. Over 8 eV ε₁ often grazes zero, so the plasmon can be many eV wide, and another zero could have counted. Its energy hasn't been tested against measurement."], "values": {"unscreened_plasma_energy_of_free_electrons_eV": 4.45, "least_unscreened_plasma_energy_over_polarisations_eV": 2.47, "polarisation_of_plasmon_and_onset": "along a", "lowest_plasmon_eV": 13.28, "interband_onset_eV": null, "reflectance_percent": {"450 nm": 42, "550 nm": 46, "633 nm": 47, "650 nm": 49}, "permittivity_at_633_nm": {"ε1": 0.68, "ε2": 14}, "interband_ε2": {"0.5 eV": 38, "0.75 eV": 33, "1 eV": 24, "1.25 eV": 20, "1.5 eV": 16, "2 eV": 13, "3 eV": 11, "5 eV": 9.3}, "colour_CIELAB": {"L*": 73, "a*": -1, "b*": 3, "C*": 3}, "sunlight_absorbed_by_an_opaque_piece_percent": 45, "daylight_through_a_10_nm_film_percent": 31, "width_of_hyperbolic_range_eV": 0.0, "absorption_of_a_small_sphere_in_water_um2_per_um3": {"400 to 700 nm": 18, "700 to 1350 nm": 7.1}, "mean_interband_ε2_from_800_to_2500_nm": 25}, "structure": {"cell": {"a": 4.406, "b": 4.402, "c": 17.255}, "sites": [["La", "2a", 0, 0, 0], ["La", "2b", 0.5, 0, 0.2174], ["Rh", "2a", 0, 0, 0.7905], ["Pt", "2b", 0.5, 0, 0.43], ["Ge", "2a", 0, 0, 0.3576], ["Ge", "2a", 0, 0, 0.6497], ["Ge", "2b", 0.5, 0, 0.5726], ["Ge", "2b", 0.5, 0, 0.8565]], "relaxed_in": "r²SCAN", "starting_structure": "a calculated one from the Open Quantum Materials Database"}, "ground_state": {"method": "r²SCAN", "program": "dft", "energy_above_hull_meV_per_atom": 0, "magnetic_order": "none"}, "notes_on_the_results": {"notes": ["The free electrons' plasma energy is 4.45 eV (5.3 along a, 5.1 along b and 2.5 along c). The plasmon is given for light polarised along a, where the crystal conducts best. That polarisation's ε₁ first rises through zero at 2.16 eV, but with an ε₂ of 13 that is too damped to count as a plasmon. The lowest zero that is sharp, or has little loss, is the plasmon at 13.28 eV.", "For light polarised along a, the ε₂ of the transitions between bands is already over 1 at 0.3 eV, the lowest energy that is looked at, so no onset is given. A clear window, in which it stays under 1 just above the plasmon, is looked for only where the plasmon lies under 5 eV.", "At 633 nm, by axis, ε is −2.8 + 13i along a, 0.61 + 11i along b and 4.2 + 18i along c. Depending on the polarisation, it reflects 51% along a, 42% along b and 49% along c, a contrast of 9 points.", "The absorption of a small sphere of it in water has no strong, clear peak between 0.5 and 5 eV, but rises to 49 μm² per μm³ by 5 eV. The sphere's plasmon needs ε₁ near −3.5 and a small ε₂.", "From 4.37 eV to 5.90 eV, ε₁ is negative for one polarisation and positive for another, and that is the widest of several such stretches. But to count as hyperbolic it has to be larger in size than ε₂ in both, and no such range is 0.05 eV wide. Within that stretch it comes nearest at 5.07 eV, where ε is 0.16 + 8.8i along a, 1.4 + 9.0i along b and −1.5 + 9.8i along c."]}, "run_times": {"this_property": ["r²SCAN single point with independent-particle optics (8 atoms, 384 k-points, 192-point k-mesh for the optics, 141 bands, k·p interpolation between the k-points): 2.2 min on 4 vCPUs (AMD EPYC)."]}}